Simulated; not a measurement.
{"formula": "Cs3Cu2HgCl9", "space_group": "P-3m1", "property": "plasma frequency and Fermi velocity", "method": {"name": "r²SCAN+U+rVV10 (U = 3 eV on Cu)", "program": "The DFT code and BoltzTraP2 26.3.1", "known_error": "In our tests on 28 metals, its plasma frequencies missed the measured ones by 13% in the median and were mostly too high, most of all in the magnets Fe and FeSn, at 1.7 and 2.6 times the measured."}, "notes": ["BoltzTraP2 interpolated the bands from 181 irreducible k-points. The sums over the Fermi surface are at 300 K, without spin–orbit coupling. The plasma frequency is Drude's, unscreened. All electrons are taken to have one mean free path λ, which isn't calculated. Correlations that make electrons heavier are left out.", "These figures depend on the U, and this method can leave a real Mott insulator metallic.", "These are the figures of the magnetic order that is given, and can change much with that order.", "The remaining notes are on the crystal's structure and ground state.", "r²SCAN+U+rVV10 can choose the wrong magnetic order, or give one to a crystal that really has none."], "caution": "The crystal's structure or ground state is in some doubt; see the notes after the results.", "structure": {"cell": {"a": 7.087, "c": 8.695}, "sites": [["Cs", "1a", 0, 0, 0], ["Cs", "2d", "1/3", "2/3", 0.333], ["Cu", "2d", "1/3", "2/3", 0.8459], ["Hg", "1b", 0, 0, 0.5], ["Cl", "3e", 0.5, 0, 0], ["Cl", "6i", 0.1736, 0.8264, 0.6779]], "relaxed_in": "r²SCAN+U+rVV10 (U = 3 eV on Cu)", "starting_structure": "a calculated one from the Alexandria database"}, "values": {"plasma_frequency_eV": 2.15, "rms_fermi_velocity_1e5_m_per_s": 4.28, "resistivity_times_mean_free_path_1e-16_ohm_m2": 46.6, "lowest_plasma_frequency_eV": 2.02, "highest_plasma_frequency_eV": 2.21, "resistivity_times_mean_free_path_along_best_axis_1e-16_ohm_m2": 44.3, "resistivity_times_mean_free_path_along_worst_axis_1e-16_ohm_m2": 52.0, "spin_polarisation_of_current_percent": 0}, "ground_state": {"method": "r²SCAN+U+rVV10", "program": "dft", "energy_above_hull_meV_per_atom": 53, "magnetic_order": "ferromagnetic", "kind_of_order_is_decided_in_this_method": false}, "notes_on_the_results": {"notes": ["The plasma frequency is 2.21 eV in the ab plane and 2.02 along c, with a root mean square of 2.15.", "The resistivity times λ is 44.3 × 10⁻¹⁶ Ω m² in the ab plane and 52.0 along c, with a harmonic mean of 46.6.", "The mean plasma frequency is 1.52 eV for the majority spin and 1.52 eV for the minority spin, which add in squares. In these sums the two spins have 0.14 and 0.11 states per eV and atom, with root-mean-square velocities of 4.04 and 4.57 × 10⁵ m/s. With one relaxation time, the current's spin polarisation is 0%.", "The remaining notes are on the crystal's structure and ground state.", "The magnetic order is undecided, since the lowest states are too close to rank with confidence.", "The ground state's Fermi level lies about 0.7 eV below a gap of about 0.8 eV, with 2 holes between them for every 15 atoms.", "The crystal comes out as a metal with its U, which suits insulators: a U favours moments, and an order of charges or orbitals that would open a gap can be missed."]}, "run_times": {"this_property": ["r²SCAN+U+rVV10 single point with band energies, 5 runs (15 atoms, 288 k-points, spin-polarised): from 34 s (bands at 31 k-points) to 1.8 min (bands at 181 k-points) on 16 vCPUs (Intel Xeon), summing to 5.5 min.", "BoltzTraP2, band interpolation and Boltzmann transport, 3 runs (15 atoms, 8 bands): from 3 s (94 irreducible k-points) to 4 s (31 irreducible k-points) on 4 vCPUs (AMD EPYC), summing to 10 s.", "Together these used 89 vCPU-minutes."]}}